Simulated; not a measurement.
{"formula": "RbRh(PO4)2", "space_group": "C2/m", "property": "relaxed structure and formation energy", "method": {"name": "r²SCAN", "program": "dft", "known_error": "On oxides and halides in our tests, it missed measured formation enthalpies by 0.07 eV per atom and volumes by 1% on average. Its competing phases and elements may have used any of our builds. Put on one zero, their energies agreed within 0.13 meV per atom in nine of ten, but about one magnetic run in fifty ended in another state."}, "notes": ["A learned potential took the relaxation's first steps, and DFT finished it. No distortion of lower symmetry was looked for, except any that an order of spins or orbitals brings, so the crystal may be unstable against one.", "The hull is built from a list of measured and predicted phases of these elements, in the same method. Most of those were relaxed by a learned potential and then loosely by DFT, which in a few left the potential's cell as it was.", "In our tests the cohesive energies of 22 transition metals missed by 0.4 eV per atom on average, and a compound carries its elements' errors in proportion.", "A label such as O1 counts that element's sites, in the structure's order.", "The formation energy is relative to bcc Rb, fcc Rh, black P (measured enthalpies usually start from red P or else from white P, which lies higher) and O₂ molecules.", "Our list of phases has no other structure of this formula, so none was compared.", "Its gap is called direct or indirect in the zone of the magnetic cell, which is twice as large as the crystal's primitive cell and folds its bands.", "The calculation leaves out spin–orbit coupling, which is strong on Rh, and can change or remove the moments, and with them the order and any gap.", "r²SCAN can choose the wrong magnetic order, or give one to a crystal that really has none."], "caution": "Some of these results are doubtful; see the notes after them.", "structure": {"cell": {"a": 8.018, "b": 5.194, "c": 8.297, "beta": 95.83}, "sites": [["Rb", "2a", 0, 0, 0], ["Rh", "2c", 0, 0, 0.5], ["P", "4i", 0.3743, 0, 0.6851], ["O", "4i", 0.2426, 0, 0.5337], ["O", "4i", 0.3141, 0, 0.8483], ["O", "8j", 0.0104, 0.2603, 0.3326]], "relaxed_in": "r²SCAN", "before_relaxation": {"source": "a calculated one from the Open Quantum Materials Database", "space_group": "C2/m", "cell": {"a": 7.932, "b": 5.152, "c": 8.007, "beta": 95.95}, "sites": [["Rb", "2a", 0, 0, 0], ["Rh", "2c", 0, 0, 0.5], ["P", "4i", 0.3748, 0, 0.6946], ["O", "4i", 0.2475, 0, 0.5312], ["O", "4i", 0.3103, 0, 0.863], ["O", "8j", 0.0066, 0.2595, 0.3215]]}}, "values": {"formation_energy_eV_per_atom": -1.86, "energy_above_hull_meV_per_atom": 45, "cohesive_energy_eV_per_atom": 4.83, "band_gap_eV": 0.31, "gap_is_direct": false, "least_direct_gap_eV": 0.34, "density_g_per_cm3": 3.66, "volume_Å3_per_atom": 14.32, "magnetic_order": "antiferromagnetic", "kind_of_order_is_decided_in_this_method": true, "net_moment_μB_per_formula_unit": 0.0, "dimensions_of_bonding": 3, "is_polar": false, "nearest_neighbours_Å": {"P–O": 1.48, "Rh–O": 1.94, "Rb–O": 2.93}, "neighbours": {"Rb": "10 O (2 at 2.93, 4 at 3.07 and 4 at 3.19 Å)", "Rh": "6 O (2 at 1.94 and 4 at 1.95 Å) [RhO₆ octahedron]", "P": "4 O (1 at 1.48, 1 at 1.56 and 2 at 1.57 Å)", "O1": "1 P at 1.56 Å and 1 Rh at 1.94 Å (P–O–Rh 135°)", "O2": "1 P at 1.48 Å and 3 Rb (1 at 2.93 and 2 at 3.19 Å)", "O3": "1 P at 1.57 Å, 1 Rh at 1.95 Å (P–O–Rh 133°) and 1 Rb at 3.07 Å"}, "lowest_mixture_of_other_formulas": [{"formula": "RbRhP2O7", "space_group": "P2_1/c", "share_of_atoms": 0.917, "formation_energy_eV_per_atom": -2.076, "structure_is_by_analogy": true}, {"formula": "O2", "space_group": "C2/m", "share_of_atoms": 0.083, "formation_energy_eV_per_atom": -0.028, "structure_is_from": "the Materials Project"}], "energy_above_that_mixture_meV_per_atom": 45}, "notes_on_the_results": {"notes": ["Through its 6 O, Rh shares corners with 6 P. Through its 4 O, P shares corners with 3 Rh. That count leaves out Rb.", "In its magnetic order, a distortion shifts atoms by up to 0.02 Å, which is averaged out in the structure that is given.", "Without a U, the gap in r²SCAN of a compound with moments on an open d shell can be several times too narrow."]}, "run_times": {"relaxation_and_ground_state": ["The learned potential PET-MAD, first guess at the structure, which DFT may not use (12 atoms): 14 s on 4 vCPUs (Intel Xeon).", "r²SCAN single point, 2 runs (12 atoms): 15 s (48 k-points, spin-polarised) and 23 s (180 k-points, light settings) on 4 vCPUs (Intel Xeon).", "r²SCAN single point, 12 runs (spin-polarised): from 5 s (12 atoms, 196 k-points, light settings) to 35 s (24 atoms, 128 k-points) on 16 vCPUs, summing to 3.7 min.", "r²SCAN relaxation, 2 runs (spin-polarised): 14 s (24 atoms, 54 k-points, 5 steps) and 35 s (12 atoms, 256 k-points, 6 steps) on 16 vCPUs.", "r²SCAN single point with band energies, 2 runs (24 atoms, 128 k-points, spin-polarised): 59 s (bands at 75 k-points) and 76 s (bands at 215 k-points) on 16 vCPUs (Intel Xeon).", "Together these used 1.9 vCPU-hours."]}}